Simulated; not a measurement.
{"formula": "RbKMnS3", "space_group": "P-1", "property": "orbital make-up of the electronic states", "method": {"name": "r²SCAN+rVV10, with Löwdin's projections of the states", "program": "our DFT code", "known_error": "In our tests on 61 crystals, our DFT code and VASP agreed within 0.05 eV on a centre and 1 point on a share nine times in ten, but another choice of orbitals often changes a share by 10 to 60% of itself, and typically moves a centre by 0.1 eV, or by 0.3 for an early metal's d and 0.7 for a metal's p."}, "notes": ["Our DFT code projects the states on free atoms' orbitals, made orthogonal by Löwdin's method, and our own script averages over energy, so counts and shares are approximate.", "A shell's centre is the mean energy of the middle 80% of its filled states, over all its element's atoms, and its marks are the means around their 10% and 90% points. Its count includes its share of the bonds, so a formally empty shell has one too.", "Energies are from the valence-band top, and states are counted down to −12 eV, or −17 for Rb 4p, K 3p and S 3p. A shell may have gaps between its marks, so its centre is a mean and needn't be a level. Weight in a distant band can pull a mark far out, and the centre too.", "The shares of the highest filled and the lowest empty state are means over any states that are degenerate with them. Those within 0.3 eV can differ, since a flatter band nearby can outweigh that state.", "The rest of the states lies in shells that aren't named, such as most elements' outer s, or in no orbital, as between the atoms. Most metals' empty p shells aren't projected on, so their neighbours' counts and shares take in part of that weight.", "These states are calculated without spin–orbit coupling, which would split Rb 4p.", "The remaining notes are on the crystal's structure and ground state.", "The crystal's structure is within 0.1 Å of space group C2/m.", "Without a U, the gap in r²SCAN+rVV10 of a compound with moments on an open d shell can be several times too narrow.", "r²SCAN+rVV10 can choose the wrong magnetic order, or give one to a crystal that really has none."], "structure": {"cell": {"a": 6.641, "b": 7.128, "c": 8.658, "alpha": 70.99, "beta": 67.54, "gamma": 62.39}, "sites": [["Rb", "2i", 0.1905, 0.4376, 0.1794], ["K", "2i", 0.4133, 0.8071, 0.3648], ["Mn", "2i", 0.1131, 0.949, 0.8254], ["S", "2i", 0.1235, 0.1655, 0.5896], ["S", "2i", 0.2437, 0.0012, -0.0002], ["S", "2i", 0.3042, 0.6376, 0.7571]], "relaxed_in": "r²SCAN+rVV10", "starting_structure": "a calculated one from the Open Quantum Materials Database"}, "values": {"filled_shells": {"Rb 4p": {"electrons_per_atom": 6.0, "centre_eV": -10.57, "lower_mark_eV": -10.8, "upper_mark_eV": -10.4}, "K 3p": {"electrons_per_atom": 6.0, "centre_eV": -13.34, "lower_mark_eV": -13.5, "upper_mark_eV": -13.0}, "Mn 3d": {"electrons_per_atom": 5.5, "centre_eV": -2.93, "lower_mark_eV": -4.3, "upper_mark_eV": -0.6}, "S 3p": {"electrons_per_atom": 4.8, "centre_eV": -2.36, "lower_mark_eV": -4.1, "upper_mark_eV": -0.7}}, "shares_within_0.3_eV_of_the_valence_band_top_percent": {"S 3p": 53, "Mn 3d": 41, "the rest": 7}, "shares_within_0.3_eV_of_the_conduction_band_bottom_percent": {"S 3p": 55, "Mn 3d": 40, "the rest": 5}, "shares_of_the_highest_filled_state_percent": {"S 3p": 55, "Mn 3d": 39, "the rest": 6}, "shares_of_the_lowest_empty_state_percent": {"S 3p": 51, "Mn 3d": 42, "the rest": 6}}, "ground_state": {"method": "r²SCAN+rVV10", "program": "our DFT code", "energy_above_hull_meV_per_atom": 75, "magnetic_order": "antiferromagnetic"}, "notes_on_the_results": {"notes": ["The highest energy at which Rb 4p holds most of the states is −10.39 eV, and the next band begins 5.20 eV above that. The highest energy at which K 3p holds most of the states is −13.14 eV, and the next band begins 0.25 eV above that."]}, "run_times": {"this_property": ["Our DFT code, r²SCAN+rVV10 single point with density of states (24 atoms, 48 k-points, 336-point k-mesh for the density of states, spin-polarised): 4.0 min on 16 vCPUs (Intel Xeon)."]}}